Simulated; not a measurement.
{"formula": "Ba2Sc2Bi2P", "space_group": "I4/mmm", "property": "electric field gradients and quadrupole couplings", "method": {"name": "r²SCAN+rVV10", "program": "dft", "known_error": "In our tests on 74 crystals, 83 quadrupole couplings of various elements lay typically 10% from the measured ones, and within 25% four times in five, though small ones can be far off."}, "notes": ["Spin–orbit coupling is left out, which can move the gradients at and beside Bi. In our tests it moved some heavy elements' by next to nothing, and Bi's in Bi₂Se₃ by over half."], "caution": "Some of these results are doubtful; see the notes after them.", "structure": {"cell": {"a": 5.004, "c": 17.861}, "sites": [["Ba", "4e", 0, 0, 0.1727], ["Sc", "4c", 0, 0.5, 0], ["Bi", "4e", 0, 0, 0.3819], ["P", "2a", 0, 0, 0]], "relaxed_in": "r²SCAN+rVV10", "starting_structure": "a calculated one from the Alexandria database"}, "values": {"sites": null}, "ground_state": {"method": "r²SCAN+rVV10", "program": "dft", "energy_above_hull_meV_per_atom": 29, "magnetic_order": "none"}, "notes_on_the_results": {"notes": ["The gradients are for atoms at rest. Vzz is the tensor's principal value of largest size, in 10²¹ V/m², and η its asymmetry. C_Q is the size of eQVzz/h, for ²⁰⁹Bi, which has spin 9/2 and Q = −422 mb (arXiv:2503.19488). None is given as a value, since a gradient at Bi didn't settle.", "The gradient at Bi didn't settle, since its Vzz of about +0.31 changes by 0.22 on a coarser mesh of k-points.", "Vzz at other sites: Ba −7.14, Sc −8.68, P +2.42.", "At another element's site that isn't called unsure, a coarser mesh of k-points may change the gradient by up to a quarter, or by 0.04 × 10²¹ V/m² where it is small."]}, "run_times": {"this_property": ["r²SCAN+rVV10 single point with electric field gradients, 2 runs (7 atoms, 800 eV cutoff): 27 s (972 k-points) and 36 s (1,728 k-points) on 16 vCPUs (AMD EPYC)."]}}